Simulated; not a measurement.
{"step": "Mo((CH3)3CN)2Cl2* → Mo((CH3)3CN)Cl2* + (CH3)3CN*", "covered_by": "NH*, 16 in the cell, or 9.1 a nm²", "face": "Mo(110)", "about": "Part of a network of reactions for the thermal atomic layer deposition of Mo on itself. The slab was cut from the crystal at rev-vdW-DF2's lattice (a = 3.149 Å), and is 6.7 Å thick, with its lowest 50% of atoms held. In rev-vdW-DF2's tests of this slab with Cl, CO and an adatom, a finer k-mesh than the energies' moved an energy of adsorption by up to 0.03 eV (1.5%), a wider cell (where the site was the same) by 0.02 eV (0.8%), and more held layers by 0.02 eV (0.9%), where the percentages are of those energies' mean size. ", "method": "Plane-wave PAW DFT in our DFT code. rev-vdW-DF2 made the structures and vibrations, from starts that learned potentials proposed, and r²SCAN+rVV10, optB88-vdW and RPBE are single points on those structures. optB88-vdW is close kin to rev-vdW-DF2, so their agreement shows little. RPBE has no dispersion, so it binds large fragments too weakly, to the slab and to each other. A star marks what is adsorbed. Energies are electronic, with no zero-point energy unless they say so. PET-MAD ran with D3 dispersion. The slab is Mo100, with its lowest 50 atoms held, in a cell of 1.75 nm² by 25 Å, with a dipole correction. Its k-mesh is 2×2 shifted for structures and 3×3 for energies, which are extrapolated from a Gaussian smearing of 0.2 eV. Each energy had a search for lower electronic states. rev-vdW-DF2's also tested for a magnet, and the other methods have spin only where it found one. In a bond or a structure the slab's atoms are marked (s) and the layer's (l), and z is from the slab's highest atom under the layer alone. Atoms count as bonded within 1.22 times the sum of their covalent radii plus 0.1 Å, and hollows of different stacking aren't told apart. Wavenumbers are with the slab held still, so by the reduced mass the stretch of a bond to one of its atoms is too low, by up to about half where that atom is much the lighter. The layer is held still too, so the stretch of a heavy atom's bond to one of its light atoms can be several times too low. The layer's copies are spectators, and whatever the equation names is added to them. Every structure has that same count, which stay whole on the slab but are arranged anew, and its energy is taken against the layer alone, as its own search arranged it, which needn't be the lowest way. What is added can squeeze the spectators into the rest of a small cell, which can cost more than on a wide face at this coverage. Only a metal atom that is added, bare or in a complex, may bond to spectators, and not if one of its ligands is their like. Any other bond to one counts as another species, and so as another step. Whether such a layer would form, or last at a process's temperature, isn't tested here. Each reactant and product is at its lowest found, in a cell of its own with the whole layer. But Mo((CH3)3CN)2Cl2* was sought by landing the free molecule, so a lower form may lie behind a barrier. A path may pass through such a form, and the values still count from the given one.", "the_layer_alone_in_rev-vdW-DF2": {"copies_by_their_bonds": {"N to 3 Mo": 11, "N to 4 Mo": 5}}, "search": "The learned potential PET-MAD began 18 scans and 40 guesses with the bonds half made, tried tops in 112 further arrangements of the spectators, and refined the lowest. A further search put DFT's top on the clean face among the spectators. Another search began from a low pose of Mo((CH3)3CN)2Cl2* that DFT had relaxed, and DFT also tried pulling that apart. DFT tried only the lowest few paths, and a lower one may exist. Moves between sites, of the spectators too, are taken to be faster than the step.", "known_errors": ["Against 15 barriers of small molecules on Ru, Rh, Ir and NiAl, derived from measurements (three are those of functionals that match molecular beams, one of them RPBE), the mean absolute error was 0.41 eV (46% of the mean size) in rev-vdW-DF2, 0.50 (55%) in r²SCAN+rVV10, 0.35 (39%) in optB88-vdW and 0.16 (18%) in RPBE. On average rev-vdW-DF2 put the 7 from the gas 0.56 eV (77%) too low, the 5 splittings on the surface 0.29 eV (31%) too low and the 3 recombinations 0.28 eV (22%) too high. In rev-vdW-DF2, 29 differences between them of over 0.2 eV (0.87 on average) were 58% off, and 86% had the right sign. So rev-vdW-DF2 missed our pass mark (0.2 eV and 25%, with differences under 50% off and 85% right in sign). RPBE met it. Trends between faces are barely tested. No measured case had a halogen, a precursor or a large ligand, or was on Mo or a silicide.", "In all 26 whole reactions that were checked against tabulated enthalpies (of metal halides, carbonyls and RuO₄), all four methods put the way from the gaseous precursor to the film too far uphill, by a mean 1.6 to 1.9 eV a molecule (47% to 57% of the mean size). Their spread doesn't show this error, and how it's shared among the steps is unknown.", "That check is of clean faces. Among spectators only two values were checked, water's binding among O on Ru and CO's barrier to burning among O on Rh (with 0.44 of a layer, against the measured 0.5), and the mean absolute error was 0.18 eV (20% of the mean size) in rev-vdW-DF2, 0.33 (37%) in r²SCAN+rVV10, 0.18 (21%) in optB88-vdW and 0.27 (30%) in RPBE. These are too few for a pass.", "A lower arrangement may exist. A fragment that is no step's reactant has seldom had such a start.", "Of 161 random states and tops on covered faces, a search twice as long from another seed found one lower by over 0.1 eV for 29 (18%), by 1.12 eV at most, and only a higher one for 25. It found one for 1 of the 2 that had none.", "In 14 random cases with no spin in the narrower cells, VASP's r²SCAN+rVV10 gave the saddles' heights over their two ends within 0.008 eV of this program's on average (1.0% of their mean size), and 0.04 eV at worst."], "outcome": "The top is a saddle that was converged on DFT's forces, with a negative curvature along its mode. DFT relaxations from its two sides gave the structures before and after it. Those could stop at 0.05 eV/Å, so either may be a shelf and no true minimum.", "top_above_the_reactants_eV": {"covered": {"r²SCAN+rVV10": 1.4, "optB88-vdW": 1.23, "RPBE": 1.15}, "clean": {"rev-vdW-DF2": 0.43, "r²SCAN+rVV10": 0.47, "optB88-vdW": 0.45, "RPBE": 0.76}}, "top_above_the_free_molecule_eV": {"covered": {"r²SCAN+rVV10": -2.68, "optB88-vdW": -2.21, "RPBE": 1.64, "signs": "differ, but only by RPBE's"}, "clean": {"rev-vdW-DF2": -5.1, "r²SCAN+rVV10": -5.66, "optB88-vdW": -5.09, "RPBE": -1.57}}, "rise_of_the_top_from_the_clean_face_eV": {"r²SCAN+rVV10": 2.98, "optB88-vdW": 2.88, "RPBE": 3.21, "signs": "agree"}, "entrance": "PET-MAD pressed the molecule through the layer onto the slab and lifted it off in several ways, and DFT relaxed only the highest point of the lowest one or two, with the height of its centre held and springs that keep its bonds from stretching far, which can raise it. A point whose layer then moved by over 0.8 Å is passed over, so the easiest way in may be lower. It lay 3.2 Å from the slab, and at -0.63 eV against the free molecule in rev-vdW-DF2. So no clear barrier over the gas was seen, but the potential may hide one further in. The layer moved by up to 0.4 Å in that relaxation, so a point further in may lie higher.", "rates": {"about": "By transition-state theory, at kT/h over the highest in free energy of the top and the two sides, with no tunnelling, diffusion or count of equivalent paths. Where two fragments meet, a constant is per site, and is to be multiplied by both coverages. The adsorbate's atoms vibrate harmonically on a rigid slab, with imaginary modes and those under 50 cm⁻¹ raised to that, which understates the entropy of what is loosely bound. They leave out the layer's own vibrations and the entropy of its arrangements. The products apart have no energy here, so no rise to them is counted.", "°C": [200, 300, 400], "forward": {"rev-vdW-DF2_zero_point_change_to_the_top_eV": -0.03, "rev-vdW-DF2_prefactor_over_the_top_at_300_°C_per_s": "3.3e+13", "log10_rate_constant_per_s": {"rev-vdW-DF2": [0.2, 2.6, 4.3], "r²SCAN+rVV10": [-1.1, 1.5, 3.4], "optB88-vdW": [0.7, 3.0, 4.6], "RPBE": [1.6, 3.7, 5.2], "range": [2.7, 2.2, 1.8], "range_without_RPBE": [1.8, 1.5, 1.2]}}, "from_the_gas": {"about": "Of an ideal gas that is trapped at every collision, and then either leaves or takes this step, on 15 sites a nm². It assumes a free way to where the path begins, which may be a ready hole in the layer, so the real chance may be orders of magnitude lower.", "collisions_per_site_and_s_at_10_Pa": [4600.0, 4200.0, 3900.0], "log10_chance_per_collision_if_the_way_in_is_free": {"rev-vdW-DF2": [0.0, 0.0, 0.0], "r²SCAN+rVV10": [0.0, 0.0, 0.0], "optB88-vdW": [0.0, 0.0, 0.0], "RPBE": [-26.0, -22.8, -20.6], "range": [26.0, 22.8, 20.6], "range_without_RPBE": [0.0, 0.0, 0.0]}}}, "in_rev-vdW-DF2": {"apart": {"Mo((CH3)3CN)2Cl2*": "Mo to 3 Mo; N to 1 Mo (×2); Cl to 3 Mo"}, "along_the_path": {"before": {"eV_against_the_top_on_the_structures_mesh": -1.27, "parting_Mo1–N29_Å": 1.94, "bonded": "Mo to 3 Mo; N to 1 Mo (×2); Cl to 3 Mo"}, "top": {"eV_against_the_top_on_the_structures_mesh": 0.0, "parting_Mo1–N29_Å": 3.16, "bonded": "Mo to 5 Mo; N to 1 Mo (×2); Cl to 2 Mo"}, "after": {"eV_against_the_top_on_the_structures_mesh": -0.14, "parting_Mo1–N29_Å": 4.01, "bonded": "Mo to 4 Mo; N to 1 Mo (×2); Cl to 3 Mo"}}, "at_the_top": {"bonds_to_the_slab_Å": {"Mo1–Mo(s)": [2.44, 2.83, 3.19, 3.36, 3.37], "N29–Mo(s)": [1.8], "Cl30–Mo(s)": [2.57, 2.67]}, "own_bonds_Å": {"C2–C6": 1.53, "C6–C7": 1.54, "C6–C11": 1.53, "Mo1–N15": 1.88, "C6–N15": 1.49, "C16–C20": 1.54, "C20–C21": 1.54, "C20–C25": 1.54, "C20–N29": 1.45, "Mo1–Cl30": 2.65, "Mo1–Cl31": 2.4}, "bader_charge_e": -1.7, "bader_charges_e": {"Mo1": 0.99, "C2": -0.0, "C6": 0.34, "C7": 0.02, "C11": 0.01, "N15": -1.1, "C16": 0.01, "C20": 0.39, "C21": 0.02, "C25": 0.03, "N29": -1.05, "Cl30": -0.59, "Cl31": -0.63}, "work_function_eV": {"the_layer_alone": 3.08, "with_it": 3.33}, "wavenumbers_cm-1": "51i 57 60 80 93 95 117 120 132 143 147 160 166 176 179 182 201 205 209 224 233 247 259 266 285 286 307 358 377 382 410 480 487 494 498 525 613 784 787 887 892 893 904 911 928 936 994 999 1009 1011 1057 1142 1170 1179 1190 1193 1193 1319 1322 1326 1341 1357 1370 1405 1408 1411 1421 1428 1430 1432 1433 1443 1445 1456 1465 2815 2936 2942 2944 2950 2950 2959 3010 3010 3015 3018 3019 3021 3036 3051 3052 3058 3074", "to_the_nearest_spectators_Å": ["H22–H(l) 1.97", "H26–H(l) 1.98", "H22–H(l) 2.08"], "structure_Å": "Mo1 0.00 0.00 1.98; C2 0.05 -4.07 2.91; H3 -1.03 -3.94 2.79; H4 0.47 -4.52 1.99; H5 0.22 -4.78 3.74; C6 0.70 -2.72 3.22; C7 -0.01 -2.20 4.49; H8 0.18 -2.91 5.31; H9 0.34 -1.21 4.81; H10 -1.09 -2.13 4.33; C11 2.20 -2.92 3.49; H12 2.66 -2.02 3.91; H13 2.71 -3.15 2.54; H14 2.35 -3.75 4.20; N15 0.53 -1.80 2.05; C16 2.22 0.71 4.37; H17 1.36 1.38 4.26; H18 2.54 0.73 5.42; H19 1.90 -0.31 4.14; C20 3.38 1.11 3.44; C21 3.66 2.61 3.68; H22 4.42 2.98 2.98; H23 2.74 3.19 3.54; H24 4.01 2.76 4.72; C25 4.62 0.29 3.81; H26 5.49 0.62 3.21; H27 4.86 0.40 4.88; H28 4.46 -0.78 3.58; N29 3.04 0.87 2.05; Cl30 0.49 2.60 2.09; Cl31 -1.78 0.49 3.52; Mo(s) -2.46 1.02 -0.08; Mo(s) -1.90 -1.50 -0.09; Mo(s) 0.16 0.82 -0.31; Mo(s) 0.87 -1.80 -0.02; Mo(s) 2.80 0.75 0.27; Mo(s) -0.79 3.42 0.03; Mo(s) 1.93 3.30 -0.04; H(l) 6.05 2.32 2.10; H(l) 6.94 -0.18 2.14; H(l) 5.02 4.81 2.19"}}, "notes": ["In RPBE the reactant lies above the free molecule at this structure, so barriers and rates from that state mean little there."], "doubts": ["Some of these results are doubtful; see the notes after them."], "notes_on_the_results": {"doubts": ["In rev-vdW-DF2 1 of 5 starts of Mo((CH3)3CN)2Cl2* on the clean face didn't stay as they were. The lowest of those became Mo((CH3)3CN)2Cl* + Cl*, 0.01 eV below the given state, which may be short-lived.", "On PET-MAD 58 of 112 starts of Mo((CH3)3CN)2Cl2* on the clean face broke up, so it may split as it lands. Its state is only the lowest that stayed whole."]}, "run_times": ["a search for a fragment's layers with the learned potential PET-MAD (158 atoms): 1,638 s on 16 vCPUs (AMD EPYC).", "anneals by molecular dynamics, and relaxations with a learned potential, and not DFT (132 atoms): 91 s on one shared H100.", "relaxations with a learned potential, and not DFT (132 atoms): 2 s on one shared H100.", "rev-vdW-DF2 relaxation of a slab in our DFT code, 5 runs (132 atoms): 108 to 165 s each on 16 vCPUs (AMD EPYC).", "rev-vdW-DF2 single point on a slab in our DFT code, with a search for lower electronic states, 3 runs (132 atoms): 90 to 723 s each on 16 vCPUs (AMD EPYC).", "a search for a fragment's poses with the learned potential PET-MAD (131 atoms): 2,173 s on 16 vCPUs (AMD EPYC).", "a search for a step's saddles with the learned potential PET-MAD, 4 runs (131 to 163 atoms): 2,354 to 5,162 s each on 16 vCPUs (AMD EPYC, Intel Xeon).", "a search for a fragment's poses among spectators with the learned potential PET-MAD (163 atoms): 2,045 s on 16 vCPUs (Intel Xeon).", "rev-vdW-DF2 search for a saddle and its ends in our DFT code, with the learned potential PET-MAD choosing the steps, 4 runs (163 atoms): 1,708 to 14,875 s each on 16 vCPUs (AMD EPYC, Intel Xeon).", "r²SCAN+rVV10 single point on a slab in our DFT code, with a search for lower electronic states, 2 runs (132 to 163 atoms): 503 to 597 s each on 16 vCPUs (AMD EPYC, Intel Xeon).", "optB88-vdW single point on a slab in our DFT code, with a search for lower electronic states, 2 runs (132 to 163 atoms): 181 to 329 s each on 16 vCPUs (AMD EPYC, Intel Xeon).", "RPBE single point on a slab in our DFT code, with a search for lower electronic states, 2 runs (132 to 163 atoms): 142 to 234 s each on 16 vCPUs (AMD EPYC, Intel Xeon).", "a run of our DFT code that needed more memory (163 atoms): 872 s on 16 vCPUs (Intel Xeon).", "rev-vdW-DF2 single point on a slab in our DFT code, with a search for lower electronic states (163 atoms): 333 s on 32 vCPUs (AMD EPYC).", "rev-vdW-DF2 force constants of an adsorbate by finite differences in our DFT code, 6 runs (163 atoms): 1,303 to 1,953 s each on 16 vCPUs (AMD EPYC, Intel Xeon)."]}